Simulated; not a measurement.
{"formula": "CuHg2AlS4", "space_group": "I-4", "property": "self-trapping of a carrier as a small polaron", "of": {"carrier": "electron"}, "method": {"name": "r²SCAN supercell at one k-point, searched from several distortions in PBEsol, with the carrier's self-interaction avoided by taking its energy from an orbital of the distorted, neutral cell and its forces from a run with a twentieth of it, and corrected for the cell's size", "program": "VASP 6.6.1, with our DFT code for the permittivities, and pydefect 0.10.1 for the correction", "known_error": "In 34 cases in oxides and halides, of which only three were free holes, it agreed with measurement on whether a carrier traps itself."}, "notes": ["A starting distortion around a single atom was calculated for Hg, and for no other element.", "Only a few of the crystal's bonds and sites were distorted, so a trap elsewhere isn't ruled out.", "The values leave out spin–orbit coupling.", "The remaining notes are on the crystal's structure and ground state.", "r²SCAN puts Cu's and Ag's filled d levels too high, so such a compound's gap is typically 0.6 to 1.1 eV too narrow, and can close."], "structure": {"cell": {"a": 5.648, "c": 10.938}, "sites": [["Cu", "2a", 0, 0, 0], ["Hg", "2b", 0, 0, 0.5], ["Hg", "2c", 0, 0.5, 0.25], ["Al", "2d", 0, 0.5, 0.75], ["S", "8g", 0.2057, 0.2531, 0.8745]], "relaxed_in": "r²SCAN", "starting_structure": "a calculated one from the Alexandria database"}, "values": {"trapping_energy_eV": 0.0}, "ground_state": {"method": "r²SCAN", "program": "our DFT code", "energy_above_hull_meV_per_atom": 16, "magnetic_order": "none"}, "notes_on_the_results": {"notes": ["The supercell has 48 atoms, and its images lie 10.5 Å apart. In that cell, at one mean-value k-point, away from Γ, VASP relaxed three starting distortions with PBEsol, in which none bound the electron, and then the likeliest of them with r²SCAN. In r²SCAN, at that k-point, the undistorted cell's lowest empty orbital is 56% on S, 32% on Hg and 9% on Cu, counting only what lies within spheres about the atoms, which would miss much of it if it is s-like.", "No self-trapped electron was found. Held on a single Hg (one with 4 S neighbours), it costs 0.87 eV more than a free electron at the conduction-band bottom, and is on the verge of spreading out. So the trapping energy is given as 0. A large polaron, wider than the cell, isn't ruled out."]}, "run_times": {"this_property": ["Our DFT code, r²SCAN single point (8 atoms, 4×4×4 k-mesh): 11 s on 4 vCPUs (Intel Xeon Platinum 8259CL).", "Our DFT code, r²SCAN DFPT permittivity and Born charges with their ground state (8 atoms, 4×4×4 k-mesh): 10 min on 4 vCPUs (Intel Xeon Platinum 8259CL).", "Our DFT code, r²SCAN DFPT Γ-point phonons with their ground state (8 atoms, 4×4×4 k-mesh): 30 min on 4 vCPUs (Intel Xeon Platinum 8259CL).", "pydefect, finite-size charge corrections: 2 s on 4 vCPUs (Intel Xeon)."]}}